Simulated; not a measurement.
{"material": "amorphous Zn₆₅Ga₂₀Ge₁₅ oxide", "nominal_atomic_percent": {"Ga": 8.89, "Ge": 6.67, "O": 55.56, "Zn": 28.89}, "how_its_cells_were_made": "The learned potential PET-MAD-S 1.6 cooled 6 melts of about 99 atoms (starting temperature 2800 to 3300 K) at 63 to 72 K/ps, with its pressure corrected to DFT's, to 45% of their starting temperature, and then to 300 K in a few ps. VASP, in r²SCAN+rVV10 without spin, then relaxed each glass's atoms and volume at 0 K. Springs kept the hot anions from pairing. So fast a quench leaves more disorder than a real glass has, and the composition may really crystallise or unmix.", "cell": "Number 1 of 6. One cell's values scatter about the glass's.", "atoms_in_the_cell": {"Ga": 8, "Ge": 7, "O": 54, "Zn": 28}, "structure": {"method": "A learned potential's quench, last relaxed in r²SCAN+rVV10 by our DFT code.", "cubic_cell_side_angstrom": 10.622, "positions_angstrom": {"Ga": [[5.37, 8.43, 3.56], [7.89, 6.54, 9.26], [2.62, 1.45, 1.68], [3.01, 0.26, 9.26], [5.16, 2.02, 7.6], [3.38, 6.85, 2.07], [8.67, 8.77, 10.58], [8.4, 8.44, 3.02]], "Ge": [[7.97, 1.55, 9.64], [0.52, 7.48, 3.71], [8.57, 9.08, 6.21], [2.31, 3.71, 7.28], [5.02, 5.6, 0.07], [7.36, 3.49, 5.53], [10.59, 3.02, 2.27]], "O": [[8.94, 9.5, 4.47], [0.94, 9.12, 3.09], [3.87, 5.32, 9.32], [7.11, 1.78, 0.61], [1.85, 6.45, 3.24], [4.2, 9.62, 8.5], [10.56, 8.72, 10.34], [8.01, 7.41, 6.19], [9.23, 5.81, 8.25], [9.02, 4.09, 5.8], [6.96, 7.47, 3.43], [5.11, 7.16, 0.82], [4.55, 1.01, 6.12], [6.06, 4.58, 1.34], [6.44, 5.4, 9.49], [3.85, 8.79, 2.57], [1.93, 7.65, 8.18], [7.05, 9.84, 6.61], [6.55, 3.33, 7.08], [3.51, 5.07, 1.21], [1.72, 2.46, 6.16], [6.53, 4.67, 4.55], [2.09, 5.22, 6.38], [1.4, 3.67, 8.77], [8.72, 3.13, 9.62], [4.05, 3.53, 7.17], [7.55, 8.38, 9.09], [4.3, 2.07, 1.63], [9.3, 4.08, 1.74], [8.36, 9.55, 1.59], [5.56, 10.16, 0.17], [0.57, 3.76, 3.75], [4.04, 1.79, 9.14], [9.72, 7.12, 2.78], [10.23, 1.06, 5.33], [9.94, 1.41, 2.6], [2.46, 0.04, 0.46], [1.44, 0.35, 8.37], [7.28, 1.9, 4.77], [0.55, 5.47, 10.54], [8.44, 6.88, 0.37], [2.07, 9.68, 5.72], [3.69, 3.8, 4.19], [8.9, 0.11, 9.74], [1.39, 2.8, 1.21], [2.41, 0.92, 3.48], [6.59, 1.14, 8.59], [6.27, 10.15, 3.42], [2.47, 7.76, 0.63], [4.81, 8.78, 5.3], [0.12, 7.13, 5.36], [4.96, 6.28, 6.74], [10.02, 9.37, 7.14], [4.61, 6.44, 3.49]], "Zn": [[9.31, 5.97, 6.31], [0.54, 0.33, 3.77], [1.0, 0.55, 6.55], [10.2, 4.38, 9.13], [6.11, 0.25, 5.18], [8.67, 0.86, 4.05], [3.32, 2.05, 4.92], [2.2, 4.39, 10.5], [1.18, 7.15, 9.83], [6.12, 7.74, 6.27], [2.03, 4.87, 4.4], [4.17, 8.89, 0.48], [6.73, 0.03, 1.65], [9.84, 5.92, 1.22], [1.25, 9.2, 1.09], [6.17, 9.76, 8.86], [5.19, 1.49, 0.04], [2.87, 9.61, 3.96], [10.52, 10.1, 8.95], [4.69, 5.26, 5.09], [6.43, 5.76, 2.86], [4.44, 3.79, 2.41], [7.69, 3.7, 0.72], [3.27, 6.49, 7.68], [10.51, 2.96, 5.38], [5.48, 4.8, 7.91], [1.0, 8.25, 6.68], [3.78, 9.73, 6.66]]}}, "density": {"method": "The volume that VASP's r²SCAN+rVV10 gave after the learned potential's quench.", "known_error": "It was 4% from the measured density (root mean square) in 45 oxide glasses and dense films.", "g_per_cm3": 5.21}, "thermal_conductivity": {"method": "Calculated by the harmonic theory of Allen and Feldman, in r²SCAN+rVV10 without spin, by our plane-wave PAW DFT code. That relaxed the cell's atoms again at its volume, to 0.003 eV/Å, and found its force constants by perturbation theory, at 500 eV and Γ. They were interpolated to 4×4×4 wavevectors, with the long-ranged forces of the Born charges. A mode's diffusivity sums its couplings to the others by the heat flux, and we gave that sum's delta function a Gaussian's standard deviation of 1 meV, which is four spacings of the lower half of the modes. The modes have Bose–Einstein statistics, and the structure is frozen at every temperature. Anharmonicity, the long free paths of sound waves, any electrons' heat and a film's interfaces are left out.", "known_error": "It usually reads low, and it failed its check on films. For about 55 bulk oxide glasses at room temperature, it gave a median 0.8 of the measured value, and 0.65 to 1.1 for eight in ten. About a quarter of those were measured as diffusivities, which we multiplied by our own heat capacities. For 19 oxide and nitride films the median was 0.8 too, but that range was 0.5 to 1.6, and it predicted the changes between one laboratory's films no better than assuming none. In–Zn and In–Ga–Zn oxides read 0.45 to 0.75, and no oxide of Hf or Zr could be checked. Other temperatures are nearly unchecked, and the cold values can be much lower still, as Si₃N₄'s was at 100 K.", "at_300_k_w_per_m_k": 0.726, "along_x_y_and_z_at_300_k_w_per_m_k": [0.745, 0.687, 0.745], "by_temperature_w_per_m_k": {"100 K": 0.447, "150 K": 0.565, "200 K": 0.64, "250 K": 0.691, "300 K": 0.726, "400 K": 0.769, "500 K": 0.792, "600 K": 0.806}}, "dielectric_response": {"method": "Perturbation theory in r²SCAN+rVV10 by our DFT code, on a shifted 2×2×2 mesh, with the ions' part from the harmonic modes at Γ. One soft mode can dominate that part in a cell.", "known_error": "These weren't themselves checked against measurements. In 356 oxide cells both constants were a median 2% above those of a method in VASP, whose static constant erred by about 25% against measured oxides. That one was 1.6 to 1.8 times too high for five of nine films with much La or Zr, and only 0.4 to 0.6 of the four highest measured constants, those of Nb₂O₅, SrTa₂O₆, LaLuO₃ and a bismuth borate.", "electronic_dielectric_constant": 3.72, "static_dielectric_constant": 11.3, "mean_born_charges_e": {"Ga": 2.89, "Ge": 3.27, "O": -1.95, "Zn": 2.11}}, "run_times": ["r²SCAN+rVV10 relaxation, perturbation theory with a field and Allen–Feldman sums in our DFT code (97 atoms): 530 s on 16 vCPUs (AMD EPYC)."]}